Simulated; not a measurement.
{"material": "amorphous Si₇₆La₂₄ oxynitride with 48% N", "nominal_atomic_percent": {"La": 9.54, "N": 28.92, "O": 31.33, "Si": 30.21}, "how_its_cells_were_made": "The learned potential PET-MAD-S 1.6 cooled 6 melts of about 102 atoms (starting temperature 3800 to 4300 K) at 83 to 94 K/ps, with its pressure corrected to DFT's, to 45% of their starting temperature, and then to 300 K in a few ps. VASP, in r²SCAN+rVV10 without spin, then relaxed each glass's atoms and volume at 0 K. Springs kept the hot anions from pairing. So fast a quench leaves more disorder than a real glass has, and the composition may really crystallise or unmix.", "cell": "Number 4 of 6. One cell's values scatter about the glass's.", "atoms_in_the_cell": {"La": 10, "N": 28, "O": 31, "Si": 29}, "structure": {"method": "A learned potential's quench, last relaxed in r²SCAN+rVV10 by our DFT code.", "cubic_cell_side_angstrom": 10.987, "positions_angstrom": {"La": [[6.88, 8.57, 4.84], [7.33, 4.28, 3.86], [9.52, 0.63, 6.86], [6.67, 1.78, 0.33], [3.66, 10.09, 3.24], [10.8, 4.24, 1.36], [4.77, 3.5, 7.85], [0.48, 7.45, 3.71], [3.69, 7.19, 8.48], [1.2, 10.23, 10.02]], "N": [[3.12, 3.38, 4.33], [2.52, 7.69, 2.27], [7.61, 10.89, 9.52], [5.26, 7.2, 6.43], [7.27, 9.16, 2.42], [9.02, 8.69, 10.62], [3.0, 8.29, 10.6], [9.77, 6.79, 1.66], [10.23, 0.0, 0.13], [3.98, 5.27, 2.16], [5.0, 9.67, 9.55], [6.11, 5.55, 8.53], [2.81, 0.12, 8.33], [5.99, 4.17, 0.11], [5.41, 4.46, 5.45], [7.18, 8.18, 8.45], [9.67, 6.96, 8.44], [10.65, 2.1, 2.31], [1.17, 5.04, 8.54], [10.45, 2.5, 8.4], [9.04, 2.38, 0.09], [4.62, 1.61, 9.73], [2.08, 3.1, 9.73], [5.08, 7.95, 3.21], [10.47, 0.71, 4.78], [3.29, 6.18, 4.46], [4.75, 1.86, 6.01], [7.9, 6.18, 10.56]], "O": [[7.8, 6.5, 6.39], [5.72, 2.69, 3.44], [10.03, 5.06, 7.0], [5.57, 7.9, 0.49], [8.47, 10.13, 4.5], [1.28, 5.1, 2.99], [9.93, 9.35, 2.37], [3.56, 10.17, 5.98], [1.51, 5.91, 0.13], [8.43, 0.59, 2.05], [7.02, 6.49, 2.19], [7.77, 3.58, 9.17], [4.49, 10.21, 1.17], [10.07, 10.23, 8.59], [2.13, 8.55, 7.63], [2.35, 0.79, 0.22], [10.05, 7.37, 5.52], [5.63, 10.54, 4.77], [3.67, 3.04, 0.83], [3.51, 5.31, 7.07], [0.93, 10.51, 6.48], [3.69, 5.16, 10.22], [0.58, 8.35, 0.58], [8.52, 4.52, 1.81], [5.62, 10.83, 7.57], [0.46, 3.15, 4.7], [1.87, 2.77, 6.89], [1.39, 9.65, 4.02], [2.13, 1.05, 4.72], [8.89, 2.84, 4.45], [10.01, 4.61, 9.89]], "Si": [[4.9, 0.21, 6.03], [9.41, 6.57, 6.74], [6.54, 6.77, 7.47], [9.33, 3.09, 9.6], [6.92, 4.92, 9.88], [2.8, 4.8, 3.46], [10.51, 5.45, 8.55], [4.78, 3.0, 4.74], [3.16, 2.02, 10.62], [9.74, 1.24, 1.16], [0.91, 10.92, 4.88], [6.26, 7.97, 1.98], [8.53, 10.13, 2.87], [9.96, 8.35, 1.03], [4.35, 0.16, 8.89], [2.37, 10.04, 7.11], [8.45, 7.49, 9.55], [4.44, 4.49, 0.68], [8.31, 6.04, 1.26], [2.09, 4.83, 9.97], [4.4, 5.82, 5.77], [1.88, 2.61, 5.21], [1.04, 3.18, 8.27], [3.84, 6.87, 2.95], [2.0, 7.49, 0.69], [9.17, 10.32, 9.98], [6.57, 9.76, 8.86], [10.3, 2.18, 3.97], [4.46, 9.05, 0.07]]}}, "density": {"method": "The volume that VASP's r²SCAN+rVV10 gave after the learned potential's quench.", "known_error": "It was 4% from the measured density (root mean square) in 45 oxide glasses and dense films.", "g_per_cm3": 3.87}, "thermal_conductivity": {"method": "Calculated by the harmonic theory of Allen and Feldman, in r²SCAN+rVV10 without spin, by our plane-wave PAW DFT code. That relaxed the cell's atoms again at its volume, to 0.003 eV/Å, and found its force constants by perturbation theory, at 500 eV and Γ. They were interpolated to 4×4×4 wavevectors, with the long-ranged forces of the Born charges. A mode's diffusivity sums its couplings to the others by the heat flux, and we gave that sum's delta function a Gaussian's standard deviation of 1.5 meV, which is four spacings of the lower half of the modes. The modes have Bose–Einstein statistics, and the structure is frozen at every temperature. Anharmonicity, the long free paths of sound waves, any electrons' heat and a film's interfaces are left out.", "known_error": "It usually reads low, and it failed its check on films. For about 55 bulk oxide glasses at room temperature, it gave a median 0.8 of the measured value, and 0.65 to 1.1 for eight in ten. About a quarter of those were measured as diffusivities, which we multiplied by our own heat capacities. For 19 oxide and nitride films the median was 0.8 too, but that range was 0.5 to 1.6, and it predicted the changes between one laboratory's films no better than assuming none. In–Zn and In–Ga–Zn oxides read 0.45 to 0.75, and no oxide of Hf or Zr could be checked. Other temperatures are nearly unchecked, and the cold values can be much lower still, as Si₃N₄'s was at 100 K.", "at_300_k_w_per_m_k": 0.722, "along_x_y_and_z_at_300_k_w_per_m_k": [0.76, 0.725, 0.682], "by_temperature_w_per_m_k": {"100 K": 0.32, "150 K": 0.465, "200 K": 0.576, "250 K": 0.659, "300 K": 0.722, "400 K": 0.808, "500 K": 0.861, "600 K": 0.895}}, "dielectric_response": {"method": "Perturbation theory in r²SCAN+rVV10 by our DFT code, on a shifted 2×2×2 mesh, with the ions' part from the harmonic modes at Γ. One soft mode can dominate that part in a cell.", "known_error": "These weren't themselves checked against measurements. In 356 oxide cells both constants were a median 2% above those of a method in VASP, whose static constant erred by about 25% against measured oxides. That one was 1.6 to 1.8 times too high for five of nine films with much La or Zr, and only 0.4 to 0.6 of the four highest measured constants, those of Nb₂O₅, SrTa₂O₆, LaLuO₃ and a bismuth borate.", "electronic_dielectric_constant": 3.6, "static_dielectric_constant": 11.0, "mean_born_charges_e": {"La": 3.96, "N": -2.42, "O": -2.06, "Si": 3.17}}, "run_times": ["r²SCAN+rVV10 relaxation, perturbation theory with a field and Allen–Feldman sums in our DFT code (98 atoms): 455 s on 16 vCPUs (AMD EPYC)."]}